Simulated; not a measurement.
{"formula": "InPu2Br6", "space_group": "P-31m", "property": "refractive index and optical absorption", "method": {"name": "r²SCAN+rVV10 by independent particles, moved to HSE06's gap, without excitons, local fields, phonons or spin–orbit coupling", "program": "dft", "known_error": "We have no test on magnets, and in our tests on 54 other crystals with direct gaps over 1.2 eV, it missed the refractive index measured below the gap by 3% on average."}, "notes": ["Spin–orbit coupling, which is left out, splits a partly filled f shell, and may change the gap and this spectrum markedly.", "The onsets share the error of HSE06's gap. We have no test on such magnets, and in our tests on four magnetic dioxides of actinides HSE06 missed the measured gap by 0.3 eV on average.", "The remaining notes are on the crystal's structure and ground state.", "A partly filled 5f shell has several states in r²SCAN, and a calculation can end in one that is up to 0.1 eV per atom above the lowest, with another gap and another ranking of the magnetic orders.", "r²SCAN puts the filled 5f levels of plutonium too high and the empty ones too low, so the real gap may be much wider than r²SCAN's, as it was by 1.5 to 2 eV in our tests of three dioxides.", "r²SCAN+rVV10 can choose the wrong magnetic order, or give one to a crystal that really has none."], "caution": "Some of these results are doubtful; see the notes after them.", "structure": {"cell": {"a": 7.561, "c": 6.776}, "sites": [["In", "1a", 0, 0, 0], ["Pu", "2d", "1/3", "2/3", 0.5], ["Br", "6k", 0.3658, 0, 0.2517]], "relaxed_in": "r²SCAN+rVV10", "starting_structure": "a calculated one from the Alexandria database"}, "values": {"refractive_index_at_long_wavelengths": 2.5, "electronic_permittivity": 6.25, "refractive_index_at_589_nm": 2.16, "refractive_index_at_589_nm_by_polarisation": {"across c": 2.13, "along c": 2.21}, "birefringence_at_long_wavelengths": 1.216, "birefringence_at_589_nm": 0.221, "abbe_number": null, "onset_of_direct_absorption_at_1_per_μm_eV": 0.63, "onset_above_band_gap_eV": 0.0, "onset_of_direct_absorption_at_10_per_μm_eV": 0.64, "direct_absorption_at_589_nm_per_μm": 0.59, "efficiency_of_an_ideal_solar_cell_0.5_μm_thick_by_direct_absorption_percent": 8.1}, "ground_state": {"method": "r²SCAN+rVV10", "program": "dft", "energy_above_hull_meV_per_atom": 94, "magnetic_order": "antiferromagnetic", "kind_of_order_is_decided_in_this_method": false}, "notes_on_the_results": {"notes": ["Every transition is moved up by 0.36 eV, which makes the least direct gap 0.63 eV, as in HSE06. That is also its band gap.", "The transition across r²SCAN+rVV10's least direct gap is weak: its Kane energy 2|p|²/m is 0.03 eV, as a mean over polarisations (0.05 across c and 0.00 along c). No transition at that point up to 3.0 eV higher has a mean Kane energy of 1 eV. But absorption is strong just above that gap, so the transition across the least direct gap doesn't describe the edge.", "Some polarisation reaches 1 per μm at 0.63 eV, but from 1.40 to 2.16 eV none does, and only at 2.40 eV do they all. By axis, it is first reached at 0.63 eV across c and 2.17 eV along c. In between, the strongest absorption falls back to 0.00 per μm, at 1.51 eV.", "Up to 8 eV, the mean ε₂, smoothed by 0.1 eV, has peaks of 1.2 at 2.6 eV, 1.4 at 3.2 eV, 3.4 at 4.5 eV and 5.1 at 6.5 eV.", "Light of 589 nm lies above the direct gap, so the index there is the real part of a complex one, which we haven't tested and which can change fast with the wavelength. The mean index rises by 0.1750 from 656 to 486 nm, for an Abbe number of 6.6, which doesn't count, since the crystal absorbs at or near those wavelengths.", "Sunlight (AM1.5G) offers 61.3 mA/cm² above the band gap of 0.63 eV, of which a film 500 nm thick on a mirror, with no reflection at its front, absorbs 25.9. With only the radiative loss of a perfect absorber with that gap, a film's efficiency would be 8.1%. That is as uncertain as the absorption near the edge.", "The shift exceeds the gap that it corrects, so the strength of the absorption near the edge is uncertain. Where that absorption is strong, the index is uncertain too, even at long wavelengths. In a magnet one shift for all transitions is crude, and those within an ion's own shell, which colour many such crystals, are missing. Its magnetic order, with its orbitals, has less symmetry than the given structure, and so adds to any difference between polarisations. Domains, or warmth, would average that part out. With Pu, spin–orbit coupling could lower the edge by anything from almost nothing to about 1.2 eV, and no value from this spectrum is corrected for that. If p, d or f levels of Pu form a band edge, spin–orbit coupling mixes them, which can brighten a weak or forbidden transition, though not one that parity forbids, and can shrink the spread between polarisations. r²SCAN+rVV10 misplaces the f levels of Pu, so the transitions from or to them are unreliable.", "The order of its spins splits polarisations that the given structure makes alike, so the spread of the onsets is unsure, and the birefringence may owe something to that order.", "A weaker band lies below the main absorption, and the onset at 1 per μm may be either's.", "The remaining notes are on the crystal's structure and ground state.", "The ground state's moments on plutonium are the spins alone, without the orbital moments that spin–orbit coupling brings. The real moments on plutonium, and their order, may be quite different, or they may vanish.", "The magnetic order is undecided, since the states that were compared may fill their orbitals differently.", "In its magnetic order, a distortion strains the crystal by up to 2.0% and shifts atoms by up to 0.06 Å, which is averaged out in the structure that is given."]}, "run_times": {"this_property": ["HSE06 single point with band energies, 3 runs (18 atoms, 12 k-points, spin-polarised): from 13 min to 1.8 h (both of those: bands at 6 k-points) on 32 vCPUs (Intel Xeon), summing to 2.2 h.", "PBEsol+U single point, 2 runs (18 atoms, 4 k-points, spin-polarised): 19 to 70 s each on 4 vCPUs (Intel Xeon).", "PBEsol+U search for the lowest filling of the orbitals (18 atoms, 4 k-points, spin-polarised, light settings): 7.0 min on 4 vCPUs (Intel Xeon).", "r²SCAN+rVV10 single point with independent-particle optics, 2 runs (18 atoms, 96 k-points, spin-polarised): 3.7 min (1 k-point for the optics, 73 empty bands) and 57 min (161 empty bands, k·p interpolation between the k-points) on 16 vCPUs (Intel Xeon).", "Together these used 89 vCPU-hours."]}}